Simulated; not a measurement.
{"series": "Ag in place of Au at the dislocations of Au", "what_changes": "the dislocation", "about": "These values are gathered from the members' own records, and the series may have further members that aren't given here. A pair of members is compared in the methods that have both. The methods disagree on it if two put it in opposite orders, each by more than any stated margin, and it's otherwise too close to tell if one is within that margin. Signs are counted likewise. A percentage is null where the mean size is within the margin. Agreement between methods doesn't show that they're right.", "quantities": [{"quantity": "the binding energy at the best place found, in eV (positive for attraction)", "methods_and_checks": ["Plane-wave PAW DFT, on periodic arrays of dislocations 1 to 4 nm apart. PBEsol relaxed the structures, or RPBE those of Fe, Co and Ni, and the other methods are single points. This kind of calculation narrowly missed its check against measurements. r²SCAN gave 9 of 13 bindings within a factor of 1.5 (median error 18%), while H in Al, N in Fe, O in Ta and Ag in Al were 36 to 70% too weak. Differences between like cases had 13 of 16 signs right, but a median error of 53%, where 50% was allowed. That covers only the hosts Al, Fe, Ni, Cu, Ag, Ta and W."], "members": [{"member": "1/2⟨110⟩ 60° dislocation", "note": "Its record lists doubts.", "PBEsol": 0.01, "r²SCAN": 0.01, "RPBE": 0.02}, {"member": "1/2⟨110⟩ edge dislocation", "note": "Its record lists doubts.", "PBEsol": 0.01, "r²SCAN": 0.02, "RPBE": 0.02}], "agreement": {"margin": 0.03, "all methods": {"on_each_member's_sign": {"agree": 0, "disagree": 0, "too_close_to_tell": 2}, "on_each_pair's_order": {"agree": 0, "disagree": 0, "too_close_to_tell": 1}}, "r²SCAN against PBEsol": {"on_each_member's_sign": {"agree": 0, "disagree": 0, "too_close_to_tell": 2}, "on_each_pair's_order": {"agree": 0, "disagree": 0, "too_close_to_tell": 1}, "mean_difference": 0.005, "mean_absolute_difference_as_percent_of_the_mean_size": null, "mean_absolute_difference_in_changes_between_members_as_percent_of_their_mean_size": null}, "RPBE against PBEsol": {"on_each_member's_sign": {"agree": 0, "disagree": 0, "too_close_to_tell": 2}, "on_each_pair's_order": {"agree": 0, "disagree": 0, "too_close_to_tell": 1}, "mean_difference": 0.01, "mean_absolute_difference_as_percent_of_the_mean_size": null, "mean_absolute_difference_in_changes_between_members_as_percent_of_their_mean_size": null}}}]}